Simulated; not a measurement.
{"formula": "TmMoO4", "space_group": "C2/c", "property": "relaxed structure and formation energy", "method": {"name": "r²SCAN+U (U = 2.7 eV on Mo)", "program": "our DFT code", "known_error": "On oxides and halides with a U in our tests, it missed measured formation enthalpies by 0.03 eV per atom and volumes by 1% on average. Its competing phases and elements may have used any of our builds. Put on one zero, their energies agreed within 0.13 meV per atom in nine of ten, but about one magnetic run in fifty ended in another state."}, "notes": ["A learned potential took the relaxation's first steps, and DFT finished it. No distortion of lower symmetry was looked for, except any that an order of spins or orbitals brings, so the crystal may be unstable against one.", "The hull is built from a list of measured and predicted phases of these elements, in the same method. Most of those were relaxed by a learned potential and then loosely by DFT, which in a few left the potential's cell as it was.", "The energies of the metals with a U, and of O₂, F₂ and Cl₂, each have a shift that is fitted to measured formation enthalpies.", "A label such as O1 counts that element's sites, in the structure's order.", "The formation energy is relative to hcp Tm (taken without spin, though weak 5d moments would lower that metal by about 25 meV per atom in r²SCAN with 4f frozen), Mo's fitted energy and O₂'s fitted energy.", "Tm is calculated as trivalent, with its 4f electrons held in the core, so their moment and levels are left out. Its PAW file is pslibrary's, regenerated with an added f projector that was set by agreement with VASP.", "Holding 4f in the core leaves false steps in formation energy from one lanthanide to the next. In our tests against measurement, and relative to La₂O₃, the sesquioxides in plain r²SCAN are bound too weakly by 0.4 eV for each Pr, 0.25 for Nd and 0.1 for Sm, and too strongly by up to 0.1 for Tb to Er and 0.2 for Tm. Gd's and Lu's, with 4f in the valence, are 0.15 and 0.2 too weak on that scale. The steps are smaller in alloys. The energy above the hull mostly cancels these steps. A frozen 4f shell overstates the lanthanides' contraction. In our r²SCAN tests against measured cells, insulators' volumes were typically 2% too large with Pr or Nd and 1 to 2% too small with Dy to Tm, against 0.5% too large with Y, La or Lu. Tm's empty 4f level may really lie below the conduction band, and narrow the gap.", "Its gap is called direct or indirect in the zone of the magnetic cell, which is twice as large as the crystal's primitive cell and folds its bands.", "The gap in r²SCAN+U may be too narrow, but a U on Mo or W can also open a gap in a crystal that is really a metal.", "r²SCAN+U can choose the wrong magnetic order, or give one to a crystal that really has none.", "A U can give moments to a compound with one d electron that really has none, as it does the metal SrVO₃, and VO₂, whose ions really pair."], "caution": "Some of these results are doubtful; see the notes after them.", "structure": {"cell": {"a": 6.888, "b": 10.837, "c": 5.03, "beta": 131.35}, "sites": [["Tm", "4e", 0, 0.1314, 0.25], ["Mo", "4e", 0, 0.6018, 0.25], ["O", "8f", 0.1503, 0.2921, 0.6424], ["O", "8f", 0.2458, 0.4666, 0.2121]], "relaxed_in": "r²SCAN+U (U = 2.7 eV on Mo)", "before_relaxation": {"source": "a calculated one from the Alexandria database", "space_group": "C2/c", "cell": {"a": 6.941, "b": 10.966, "c": 5.087, "beta": 130.9}, "sites": [["Tm", "4e", 0, 0.1323, 0.25], ["Mo", "4e", 0, 0.5996, 0.25], ["O", "8f", 0.1503, 0.2919, 0.6422], ["O", "8f", 0.2455, 0.4671, 0.2198]]}}, "values": {"formation_energy_eV_per_atom": -2.958, "energy_above_hull_meV_per_atom": 0, "band_gap_eV": 1.18, "gap_is_direct": false, "least_direct_gap_eV": 1.28, "density_g_per_cm3": 7.75, "volume_Å3_per_atom": 11.74, "magnetic_order_without_4f_moments": "antiferromagnetic", "kind_of_order_is_decided_in_this_method": true, "net_moment_without_4f_moments_μB_per_formula_unit": 0.0, "dimensions_of_bonding": 3, "is_polar": false, "nearest_neighbours_Å": {"Mo–O": 1.85, "Tm–O": 2.25}, "neighbours": {"Tm": "8 O at 2.25 to 2.42 Å", "Mo": "6 O (2 at 1.85, 2 at 1.90 and 2 at 2.34 Å)", "O1": "1 Mo at 1.85 Å and 2 Tm at 2.25 and 2.30 Å", "O2": "2 Mo at 1.90 and 2.34 Å and 2 Tm at 2.29 and 2.42 Å"}, "shortest_distances_of_other_pairs_Å": {"Mo–Mo": 3.35, "Tm–Mo": 3.46, "Tm–Tm": 3.65}, "lowest_mixture_of_other_formulas": [{"formula": "Tm2MoO6", "space_group": "C2/c", "share_of_atoms": 0.75, "formation_energy_eV_per_atom": -3.241, "structure_is_from": "the Materials Project"}, {"formula": "MoO2", "space_group": "P4_2/mnm", "share_of_atoms": 0.25, "formation_energy_eV_per_atom": -2.052, "structure_is_from": "the Materials Project"}], "energy_above_that_mixture_meV_per_atom": -15}, "notes_on_the_results": {"notes": ["Through its 8 O, Tm shares edges with 4 Tm and 4 Mo, and corners with 4 Mo. Through its 6 O, Mo shares edges with 4 Tm and 2 Mo, and corners with 4 Tm.", "Learned potentials relaxed some other structures of this formula and put them higher, and DFT didn't calculate them. The nearest is in space group I4_1/amd, and is estimated to lie about 125 meV per atom higher.", "The relaxed crystal is itself among the listed phases, one from Alexandria.", "Occupations of the d shells' natural orbitals, out of 1 for each spin, with U = 2.7 eV on Mo: Mo, majority 0.98, 0.39, 0.38, 0.35, 0.33 and minority 0.37, 0.36, 0.31, 0.30, 0.21.", "The electrons with a U may settle in several states, and this is the lowest that a search found in this cell.", "A U works against bonds between atoms of Mo or W, and favours moments in their place. In our tests the U stretched the Mo–Mo pairs of four halides 0.6 to 0.7 Å beyond their measured lengths, which r²SCAN alone missed by 0.2 to 0.3. It stretched two other crystals' by 0.2, and left several as they were. In this crystal, atoms of Mo or W have moments, and their polyhedra share edges or faces. Not all such neighbours really bond. But if these do, their moments, their couplings and the gap may be false, and a form with shorter bonds may be more stable. An oxide may also seem much more stable than it is: of 36 with such moments, the U lowered the energy above the hull in 28, and by over 100 meV per atom in 11."]}, "run_times": {"relaxation_and_ground_state": ["The learned potential PET-OMat, first guess at the structure, which DFT may not use (12 atoms): 7 s on 4 vCPUs (AMD EPYC).", "Our DFT code, r²SCAN+U single point, 9 runs (12 atoms): from 10 s (90 k-points, light settings) to 26 s (90 k-points, spin-polarised, light settings) on 4 vCPUs (Intel Xeon), summing to 2.8 min.", "Our DFT code, r²SCAN+U single point, 13 runs (spin-polarised): from 7 s (24 atoms, 56 k-points, light settings) to 55 s (24 atoms, 144 k-points) on 16 vCPUs, summing to 3.9 min.", "Our DFT code, r²SCAN+U search for the lowest filling of the orbitals, 2 runs (spin-polarised, light settings): 34 s (24 atoms, 12 k-points) and 2.4 min (12 atoms, 3×3×3 k-mesh) on 4 vCPUs (Intel Xeon).", "Our DFT code, r²SCAN+U relaxation (12 atoms, 144 k-points, spin-polarised, 6 steps): 23 s on 16 vCPUs (Intel Xeon).", "Our DFT code, r²SCAN+U single point with band energies, 3 runs (24 atoms, 144 k-points, spin-polarised): from 31 s (bands at 145 k-points) to 61 s (bands at 30 k-points) on 16 vCPUs, summing to 2.5 min.", "Together these used 2.2 vCPU-hours."]}}